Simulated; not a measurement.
{"material": "amorphous Al₅₀Si₅₀ oxynitride with 8% N", "family": "silicate glasses and oxynitrides", "design": {"base": "Si", "second": "Al", "second_percent": 50, "third": null, "third_percent": 0, "fourth": null, "fourth_percent": 0, "nitrogen": 8}, "nominal_atomic_percent": {"Al": 18.64, "N": 5.02, "O": 57.71, "Si": 18.64}, "method": "One cell of this glass, which learned potentials quenched from the melt and DFT then relaxed. One cell's values scatter about the glass's. Springs kept the hot anions from pairing. So fast a quench leaves more disorder than a real glass has, and the composition may really crystallise or unmix. VASP then calculated the cells in r²SCAN+rVV10 at one k-point, without spin. A learned potential proposes how the ions follow a strain or a field, and directions in which it slides are pinned. That can leave one cell's modulus a fifth too high. The moduli are Voigt's averages, an upper bound. Neighbours are counted within 1.32 times the cation's usual distance to its three nearest anions, and their means are over the cations. The mean bond length averages each kind of bond's median. The formation energy is from the elements' crystals and molecules, with no correction. The electrons' responses are plain r²SCAN's. The spectrum is of independent electrons on a finer mesh, with the empty bands raised by HSE06's shift. Tauc's line is fitted where α is 30,000 to 200,000 per cm, and no gap is given where it ends well below the cells' lowest transitions. The index is at 633 nm, from ε∞ in a finite field, with that spectrum's dispersion.", "check_against_measurements": {"summary": "Against measurements on dense films and bulk glasses of oxides and oxynitrides, this method's mean error, and its root-mean-square error in a change, were: density 1% low and 5% (45 cases); Young's modulus 18% low and 21% (29 cases); index 1% high and 3% (34 cases); dielectric constant κ 3% low and 37% (76 cases); Tauc gap 13% low and 23% (31 cases, and 1 with no value). Over amorphous materials of all sorts, they were 1% high and 2% for 50 bond lengths, and 1% high and 13% for 53 coordination numbers. No formation energy or thermal conductivity was compared.", "properties": {"density": {"bar": "met", "least_change_taken_as_resolved": "12%"}, "Young's modulus": {"bar": "missed, with an error in a change of 21% (23% among films), against a bar of 11% and 64% for predicting no change", "least_change_taken_as_resolved": "26%"}, "refractive index": {"bar": "missed, with an error in a change of 4.1% among films, against a bar of 3.5% and 19% for predicting no change", "least_change_taken_as_resolved": "7%"}, "dielectric constant κ": {"bar": "missed, with an error in a change of 37% (45% among films), against a bar of 15% and 90% for predicting no change", "least_change_taken_as_resolved": "45%"}, "Tauc gap": {"bar": "missed, with an error in a change of 23%, against a bar of 9% and 39% for predicting no change", "least_change_taken_as_resolved": "26%"}, "mean bond length": {"bar": "missed, with an error in a change of 2.7% among films, against a bar of 2% and 22% for predicting no change", "least_change_taken_as_resolved": "4%"}, "mean coordination number": {"bar": "missed, with an error in a change of 13% (15% among films), against a bar of 10% and 69% for predicting no change", "least_change_taken_as_resolved": "17%"}}}, "atoms_in_the_cell": {"Al": 19, "N": 5, "O": 59, "Si": 19}, "density_g_per_cm3": 2.749, "youngs_modulus_gpa": 119.966, "mean_coordination": 4.158, "mean_bond_length_angstrom": 1.726, "formation_energy_ev_per_atom": -2.897, "bulk_modulus_gpa": 81.05, "shear_modulus_gpa": 47.86, "failures": [], "structure_from_the_learned_potential": {"cubic_cell_side_angstrom": 10.795, "positions_angstrom": {"Al": [[9.889, 9.937, 9.072], [10.394, 3.088, 0.134], [9.838, 0.073, 3.656], [1.755, 5.568, 0.083], [4.397, 6.713, 9.967], [2.043, 3.067, 5.882], [3.926, 0.154, 5.814], [3.837, 9.801, 0.186], [10.248, 2.609, 5.833], [0.493, 10.64, 1.06], [4.408, 2.55, 1.941], [8.443, 3.732, 2.501], [3.292, 5.533, 7.912], [8.257, 7.737, 6.149], [1.583, 8.635, 10.132], [10.143, 5.238, 6.338], [2.127, 2.284, 0.206], [3.48, 5.832, 5.412], [8.881, 5.726, 1.056]], "N": [[3.423, 4.281, 6.563], [9.003, 6.293, 10.174], [5.514, 8.974, 4.195], [9.282, 8.249, 8.588], [9.733, 6.789, 5.275]], "O": [[2.109, 9.937, 0.534], [7.442, 7.164, 4.478], [10.742, 9.496, 10.533], [1.862, 2.172, 4.397], [5.702, 6.663, 2.651], [2.485, 5.74, 4.045], [4.856, 4.158, 2.329], [7.87, 2.024, 8.207], [7.011, 0.058, 1.422], [9.838, 1.42, 4.725], [3.198, 8.14, 3.303], [7.959, 8.665, 0.348], [0.498, 1.564, 0.638], [2.069, 1.719, 9.304], [7.498, 0.026, 3.965], [5.432, 1.516, 2.861], [8.024, 2.133, 2.717], [4.949, 6.094, 8.267], [5.291, 5.809, 0.272], [7.101, 4.539, 8.515], [10.593, 0.466, 8.317], [7.533, 9.279, 6.144], [3.326, 10.735, 4.013], [9.527, 10.481, 1.802], [4.656, 2.586, 8.46], [0.722, 7.547, 3.31], [8.704, 2.542, 0.037], [6.156, 3.243, 6.473], [3.617, 1.853, 6.203], [6.343, 1.813, 10.273], [10.648, 5.89, 7.858], [2.288, 6.424, 1.473], [8.455, 0.083, 10.011], [3.994, 2.532, 0.174], [0.47, 4.114, 5.59], [3.278, 9.572, 6.596], [0.77, 6.933, 10.133], [1.517, 8.709, 8.375], [7.323, 4.851, 1.57], [1.063, 8.456, 5.798], [8.58, 4.683, 3.98], [2.787, 6.868, 6.825], [6.674, 7.307, 9.314], [2.959, 5.624, 9.592], [9.802, 4.262, 1.452], [9.827, 9.288, 4.381], [0.857, 0.131, 2.919], [3.552, 8.22, 10.194], [1.347, 3.907, 0.305], [9.044, 6.791, 2.424], [0.887, 2.155, 6.914], [8.928, 3.748, 6.585], [7.473, 6.455, 6.978], [5.631, 0.269, 5.831], [10.591, 3.025, 9.143], [4.539, 9.811, 1.751], [2.783, 1.766, 2.048], [4.417, 0.155, 9.833], [5.057, 6.42, 5.201]], "Si": [[7.873, 1.704, 9.807], [10.244, 6.802, 9.103], [4.807, 1.697, 9.8], [0.011, 8.068, 4.661], [8.733, 6.275, 3.897], [2.177, 6.907, 2.983], [5.832, 7.288, 4.122], [0.659, 1.819, 8.523], [7.516, 3.399, 7.415], [8.16, 7.724, 9.837], [8.289, 10.182, 0.771], [2.141, 1.032, 3.357], [2.185, 8.467, 6.948], [4.591, 2.976, 6.905], [6.927, 0.994, 2.752], [4.164, 9.417, 3.229], [6.588, 10.028, 5.096], [6.588, 6.057, 8.224], [5.738, 5.336, 1.712]]}}, "structure_relaxed_by_dft": {"cubic_cell_side_angstrom": 10.756, "positions_angstrom": {"Al": [[9.849, 9.893, 9.026], [10.353, 3.066, 0.145], [9.749, 0.096, 3.624], [1.755, 5.519, 0.102], [4.395, 6.661, 9.919], [2.037, 3.056, 5.829], [3.962, 0.126, 5.798], [3.809, 9.75, 0.173], [10.217, 2.613, 5.797], [0.469, 10.567, 1.057], [4.39, 2.512, 1.934], [8.452, 3.769, 2.586], [3.237, 5.481, 7.884], [8.452, 7.824, 6.538], [1.574, 8.564, 10.093], [10.081, 5.223, 6.256], [2.116, 2.241, 0.219], [3.458, 5.814, 5.392], [8.864, 5.741, 1.099]], "N": [[3.401, 4.254, 6.518], [8.949, 6.294, 10.153], [5.51, 8.956, 4.196], [9.195, 8.195, 8.458], [9.715, 6.857, 5.328]], "O": [[2.077, 9.87, 0.518], [7.385, 7.123, 4.399], [10.667, 9.401, 10.484], [1.858, 2.174, 4.346], [5.545, 6.663, 2.636], [2.477, 5.696, 4.018], [4.837, 4.119, 2.322], [7.835, 1.996, 8.142], [6.964, 0.077, 1.422], [9.792, 1.466, 4.657], [3.19, 8.113, 3.323], [7.877, 8.639, 0.314], [0.477, 1.525, 0.618], [2.068, 1.697, 9.269], [7.524, 0.026, 3.945], [5.385, 1.485, 2.902], [7.953, 2.18, 2.703], [4.902, 6.041, 8.204], [5.307, 5.754, 0.251], [7.061, 4.512, 8.459], [10.542, 0.468, 8.283], [7.585, 9.243, 6.142], [3.31, 10.686, 4.018], [9.471, 10.44, 1.777], [4.642, 2.583, 8.408], [0.73, 7.531, 3.317], [8.677, 2.517, 0.011], [6.134, 3.23, 6.402], [3.613, 1.824, 6.153], [6.315, 1.793, 10.218], [10.574, 5.836, 7.812], [2.28, 6.428, 1.457], [8.41, 0.064, 9.948], [3.98, 2.516, 0.166], [0.482, 4.11, 5.555], [3.334, 9.518, 6.626], [0.757, 6.866, 10.087], [1.471, 8.672, 8.343], [7.311, 4.899, 1.673], [1.099, 8.525, 5.76], [8.679, 4.729, 4.043], [2.731, 6.828, 6.806], [6.597, 7.282, 9.244], [2.949, 5.57, 9.57], [9.761, 4.248, 1.452], [9.805, 9.3, 4.358], [0.839, 0.107, 2.896], [3.532, 8.164, 10.143], [1.347, 3.864, 0.338], [9.084, 6.812, 2.444], [0.889, 2.142, 6.872], [8.901, 3.729, 6.551], [7.46, 6.458, 6.936], [5.671, 0.269, 5.83], [10.571, 3.039, 9.107], [4.504, 9.776, 1.739], [2.773, 1.707, 2.009], [4.391, 0.138, 9.774], [5.031, 6.405, 5.218]], "Si": [[7.84, 1.689, 9.743], [10.194, 6.731, 9.068], [4.779, 1.686, 9.746], [0.024, 8.092, 4.655], [8.716, 6.347, 3.936], [2.177, 6.887, 2.98], [5.809, 7.258, 4.117], [0.659, 1.818, 8.482], [7.487, 3.376, 7.356], [8.076, 7.686, 9.781], [8.226, 10.152, 0.754], [2.124, 1.003, 3.337], [2.193, 8.445, 6.933], [4.571, 2.957, 6.848], [6.895, 1.007, 2.762], [4.163, 9.384, 3.229], [6.624, 9.971, 5.095], [6.535, 6.022, 8.141], [5.701, 5.328, 1.728]]}}, "run_times": ["melt and quench on the learned potential PET-MAD-S 1.6 (with VASP's single points, to correct its pressure), 6 runs (102 atoms): 4,605 to 7,487 s each on 4 vCPUs (AMD EPYC).", "r²SCAN+rVV10 relaxation in VASP, 6 runs (102 atoms): 243 to 564 s each on 16 vCPUs (AMD EPYC, Intel Xeon).", "r²SCAN response to a field in VASP, 4 runs (102 atoms): 932 to 1,365 s each on 16 vCPUs (AMD EPYC).", "r²SCAN+rVV10 force constants in VASP, 4 runs (102 atoms): 320 to 541 s each on 16 vCPUs (AMD EPYC, Intel Xeon).", "r²SCAN+rVV10 elastic constants in VASP, 5 runs (102 atoms): 623 to 928 s each on 16 vCPUs (AMD EPYC, Intel Xeon).", "HSE06 levels in VASP, 4 runs (102 atoms): 96 to 162 s each on 16 vCPUs (AMD EPYC).", "r²SCAN optical spectrum in VASP, 4 runs (102 atoms): 446 to 695 s each on 16 vCPUs (AMD EPYC, Intel Xeon).", "r²SCAN response to a field in VASP (again, by damped steps, as the Born charges had missed their sum rule), 2 runs (102 atoms): 886 to 2,041 s each on 16 vCPUs (AMD EPYC).", "r²SCAN+rVV10 elastic constants in VASP, with no result: 918 s on 16 vCPUs (Intel Xeon)."]}